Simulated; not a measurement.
{"formula": "Lu2FeS4", "space_group": "Fd-3m", "property": "band gap and magnetic moments under pressure", "method": {"name": "r²SCAN, from cells of slightly less and more volume with the shape and atoms relaxed, at 0 K", "program": "dft", "known_error": "In our tests of r²SCAN on nine mostly stiff crystals without moments, the gap's dE/d ln V was on average 1.0 eV from the measured one and its dE/dP 7 meV per GPa, though a soft crystal's error per GPa can be many times that, and those tests say nothing of a magnet's slopes."}, "notes": ["Those differ slightly, which adds to the error of any difference between the runs, and can by itself fail a check.", "The remaining notes are on the crystal's structure and ground state.", "r²SCAN can choose the wrong magnetic order, or give one to a crystal that really has none."], "caution": "The crystal's structure or ground state is in some doubt; see the notes after the results.", "structure": {"origin_choice": 2, "cell": {"a": 10.797}, "sites": [["Lu", "16c", 0, 0, 0], ["Fe", "8b", 0.375, 0.375, 0.375], ["S", "32e", 0.2474, 0.2474, 0.2474]], "relaxed_in": "r²SCAN", "starting_structure": "a measured one from the Crystallography Open Database"}, "values": {"gap_slope_with_pressure_meV_per_GPa": null, "gap_slope_with_log_volume_eV": null, "least_direct_gap_slope_with_log_volume_eV": null, "log_moment_slope_with_log_volume": null, "hydrostatic_bulk_modulus_GPa": null}, "ground_state": {"method": "r²SCAN", "program": "dft", "energy_above_hull_meV_per_atom": 49, "band_gap_eV": 0.42, "magnetic_order": "antiferromagnetic"}, "notes_on_the_results": {"notes": ["Under pressure the cell's shape doesn't follow smoothly, so no slope is given.", "The remaining notes are on the crystal's structure and ground state.", "In its magnetic order, a distortion strains the crystal by up to 0.6% and shifts atoms by up to 0.02 Å, which is averaged out in the structure that is given.", "Without a U, the gap in r²SCAN of a compound with moments on an open d shell can be several times too narrow."]}, "run_times": {"this_property": ["r²SCAN relaxation in a fixed cell, 8 runs (28 atoms, 72 k-points, spin-polarised): from 45 s (2 steps) to 2.0 min (5 steps) on 16 vCPUs (AMD EPYC), summing to 10 min.", "r²SCAN single point with band energies, 3 runs (28 atoms, 72 k-points, bands at 34 k-points, spin-polarised): 41 to 45 s each on 16 vCPUs (AMD EPYC), summing to 2.2 min.", "r²SCAN single point with band energies, 2 runs (28 atoms, 72 k-points, bands at 34 k-points, spin-polarised): 94 s to 2.8 min each on 16 vCPUs (AMD EPYC).", "Together these used 4.4 vCPU-hours."]}}